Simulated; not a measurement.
{"formula": "Ca2N2I", "space_group": "C2/c", "property": "orbital make-up of the electronic states", "method": {"name": "r²SCAN, with Löwdin's projections of the states", "program": "our DFT code", "known_error": "In our tests on 61 crystals, our DFT code and VASP agreed within 0.05 eV on a centre and 1 point on a share nine times in ten, but another choice of orbitals often changes a share by 10 to 60% of itself, and typically moves a centre by 0.1 eV, or by 0.3 for an early metal's d and 0.7 for a metal's p."}, "notes": ["Our DFT code projects the states on free atoms' orbitals, made orthogonal by Löwdin's method, and our own script averages over energy, so counts and shares are approximate.", "A shell's centre is the mean energy of the middle 80% of its filled states, over all its element's atoms, and its marks are the means around their 10% and 90% points. Its count includes its share of the bonds, so a formally empty shell has one too.", "What a shell has below the lowest energy that is counted, as in the 2s bands of N, O and F, is left out, so its count can be short.", "Energies are from the valence-band top, and states are counted down to −12 eV. A shell may have gaps between its marks, so its centre is a mean and needn't be a level. Weight in a distant band can pull a mark far out, and the centre too.", "The shares of the highest filled and the lowest empty state are means over any states that are degenerate with them. Those within 0.3 eV can differ, since a flatter band nearby can outweigh that state.", "The rest of the states lies in shells that aren't named, such as most elements' outer s, or in no orbital, as between the atoms. Most metals' empty p shells aren't projected on, so their neighbours' counts and shares take in part of that weight.", "The empty d shell of Ca is projected on for the shares, and not for the counts.", "The d shell of Ca is wide enough to take in part of the neighbours' states, so its weight in the filled states can be too high.", "These states are calculated without spin–orbit coupling, which would split I 5p.", "The remaining notes are on the crystal's structure and ground state.", "r²SCAN can choose the wrong magnetic order, or give one to a crystal that really has none."], "caution": "The crystal's structure or ground state is in some doubt; see the notes after the results.", "values": {"filled_shells": {"N 2p": {"electrons_per_atom": 4.0, "centre_eV": -4.61, "lower_mark_eV": -7.6, "upper_mark_eV": -0.5}, "I 5p": {"electrons_per_atom": 5.7, "centre_eV": -4.28, "lower_mark_eV": -5.4, "upper_mark_eV": -3.0}}, "shares_within_0.3_eV_of_the_valence_band_top_percent": {"N 2p": 70, "Ca 3d": 26, "I 5p": 1, "the rest": 3}, "shares_within_0.3_eV_of_the_conduction_band_bottom_percent": {"N 2p": 67, "Ca 3d": 27, "I 5p": 1, "the rest": 5}, "shares_of_the_highest_filled_state_percent": {"N 2p": 72, "Ca 3d": 24, "the rest": 3}, "shares_of_the_lowest_empty_state_percent": {"N 2p": 64, "Ca 3d": 30, "I 5p": 1, "the rest": 4}}, "structure": {"cell": {"a": 14.959, "b": 4.131, "c": 6.667, "beta": 101.64}, "sites": [["Ca", "8f", 0.1625, 0.2167, 0.1669], ["N", "8f", 0.2247, 0.3676, 0.527], ["I", "4e", 0, 0.7461, 0.25]], "relaxed_in": "r²SCAN", "starting_structure": "a calculated one from the Alexandria database"}, "ground_state": {"method": "r²SCAN", "program": "our DFT code", "energy_above_hull_meV_per_atom": 23, "magnetic_order": "antiferromagnetic"}, "notes_on_the_results": {"notes": ["The remaining notes are on the crystal's structure and ground state.", "In its magnetic order, a distortion shifts atoms by up to 0.01 Å, which is averaged out in the structure that is given.", "In r²SCAN, a gap as narrow as this crystal's is often half the real one, or less."]}, "run_times": {"this_property": ["Our DFT code, r²SCAN single point with density of states, 2 runs (20 atoms, 80 k-points, 504-point k-mesh for the density of states, spin-polarised): 4.2 to 4.7 min each on 16 vCPUs (Intel Xeon).", "Of these, the runs added for the analysis of the shells (methods run: r²SCAN) used 75 vCPU-minutes.", "Of these, the runs added for the analysis of the band edges (methods run: r²SCAN) used 68 vCPU-minutes.", "A calculation may also rest on runs that weren't added for it."]}}